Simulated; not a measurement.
{"formula": "BaBe2Si2O7", "space_group": "Pmn2_1", "property": "Seebeck coefficient against doping and temperature", "of": {"carriers": "holes"}, "method": {"name": "Boltzmann equation at a constant relaxation time, on HSE06's bands with spin–orbit coupling, as our own script fitted them to its levels and r²SCAN's", "program": "The DFT code and BoltzTraP2 26.3.1", "known_error": "In our only tests with gaps over 1 eV in r²SCAN, on three oxides and TiCoSb, whose gaps reach 2.2 eV, it fell short of all 14 measured coefficients, typically by a third. Our checks add no k-points between the lines that a note describes, so a value can occasionally be off by several times what they show, above all where many bands cross near an edge, as in a supercell."}, "notes": ["Each mass is that of one parabolic band with as many holes and the same conductivity or Seebeck coefficient.", "The values without an axis are for grains of all orientations side by side.", "While one sign of carrier conducts, the coefficient depends on how the relaxation time changes with energy, and not on its length. The second set of values has scattering in proportion to the density of states, which in doped crystals missed measurements by more, nearly always falling short, and sometimes had the wrong sign.", "Doping only moves the Fermi level in the static crystal's bands, which is crude at 10²¹ per cm³. Phonon drag and polarons are left out, and whether the crystal can be so doped or so heated isn't calculated.", "The remaining notes are on the crystal's structure and ground state.", "The gap in r²SCAN is typically 20 to 30% too narrow, by our tests."], "caution": "Some of these results are doubtful; see the notes after them.", "values": {"net_doping_per_cm3": [1e+18, 1e+19, 1e+20, 1e+21], "seebeck_coefficient_microvolt_per_K": {"300 K": [753, 554, 356, 164], "600 K": [830, 632, 434, 239], "900 K": [867, 669, 470, 273]}, "seebeck_coefficient_with_scattering_by_density_of_states_microvolt_per_K": {"300 K": [718, 519, 322, 133], "600 K": [799, 601, 403, 210], "900 K": [852, 653, 455, 261]}, "seebeck_coefficient_by_axis_microvolt_per_K": {"a": {"300 K": [721, 522, 324, 132], "600 K": [807, 608, 410, 218], "900 K": [855, 656, 458, 263]}, "b": {"300 K": [757, 558, 360, 159], "600 K": [826, 627, 429, 234], "900 K": [875, 677, 479, 283]}, "c": {"300 K": [769, 570, 372, 179], "600 K": [840, 642, 443, 247], "900 K": [870, 671, 473, 274]}}, "conductivity_over_relaxation_time_1e18_per_ohm_m_s": {"300 K": [0.0047, 0.047, 0.46, 4.2], "600 K": [0.0035, 0.035, 0.35, 3.4], "900 K": [0.003, 0.03, 0.29, 2.9]}, "conductivity_over_relaxation_time_by_axis_1e18_per_ohm_m_s": {"a": {"300 K": [0.0042, 0.042, 0.41, 3.3], "600 K": [0.0025, 0.025, 0.25, 2.3], "900 K": [0.0019, 0.019, 0.19, 1.8]}, "b": {"300 K": [0.002, 0.02, 0.2, 1.9], "600 K": [0.0015, 0.015, 0.15, 1.4], "900 K": [0.0013, 0.013, 0.13, 1.2]}, "c": {"300 K": [0.0078, 0.078, 0.78, 7.5], "600 K": [0.0066, 0.066, 0.66, 6.4], "900 K": [0.0057, 0.057, 0.57, 5.5]}}, "fermi_level_below_the_valence_band_top_eV": {"300 K": [-0.17, -0.11, -0.05, 0.02], "600 K": [-0.39, -0.27, -0.15, -0.03], "900 K": [-0.63, -0.46, -0.28, -0.09]}, "conductivity_mass_in_electron_masses": {"300 K": [6.0, 6.0, 6.1, 6.6], "600 K": [8.0, 8.0, 8.0, 8.4], "900 K": [9.5, 9.5, 9.6, 9.9]}, "seebeck_mass_in_electron_masses": {"300 K": [7.4, 7.4, 7.4, 7.0], "600 K": [6.8, 6.8, 6.8, 6.7], "900 K": [6.0, 6.0, 6.0, 5.9]}, "highest_power_factor_over_relaxation_time_1e10_W_per_m_K2_s": {"300 K": 11, "600 K": 19, "900 K": 21}, "doping_at_that_power_factor_per_cm3": {"300 K": 9e+20, "600 K": 1e+21, "900 K": 1e+21}, "seebeck_coefficient_at_that_power_factor_microvolt_per_K": {"300 K": 176, "600 K": 239, "900 K": 273}, "gap_of_these_bands_eV": 7.63}, "structure": {"cell": {"a": 11.648, "b": 4.918, "c": 4.675}, "sites": [["Ba", "2a", 0, 0.2027, 0], ["Be", "4b", 0.2491, 0.8308, 0.007], ["Si", "4b", 0.1285, 0.675, 0.5209], ["O", "2a", 0, 0.7751, 0.4093], ["O", "4b", 0.133, 0.7302, 0.8603], ["O", "4b", 0.1394, 0.3553, 0.4522], ["O", "4b", 0.2231, 0.8663, 0.3579]], "relaxed_in": "r²SCAN", "starting_structure": "a measured one from the Crystallography Open Database"}, "ground_state": {"method": "r²SCAN", "program": "dft", "energy_above_hull_meV_per_atom": 0, "magnetic_order": "none"}, "notes_on_the_results": {"notes": ["The holes are so heavy that they may hop rather than move in bands, which the calculation assumes.", "The bands are r²SCAN's, corrected by a fit to HSE06's own levels at 38 k-points. Near the edges the fit misses a point that is left out of it by about 1 meV, on average.", "The bands have a gap of 7.63 eV, against a gap of 6.62 eV in r²SCAN with spin–orbit coupling.", "Within 0.3 eV of their top, the valence bands have maxima at the zone-boundary point k = (0.5, 0.5, 0.5) (one valley, shared by 2 bands), at a point near k = (0, 0.26, 0.42) (2 valleys, in one spin–orbit branch, 0.13 eV lower) and at the zone-boundary point k = (0, 0, 0.5) (one valley, 0.14 eV lower). Here k is in the reciprocal axes of the conventional cell. Valleys with a barrier of under 15 meV between them count as one. Where the coupling parts the spins, a valley that is named for a point may lie beside it. Where two bands cross, the interpolation can make the crossing look like a valley.", "The sums count the calculated bands' states within 1.2 eV of the band edges, with BoltzTraP2's limit on the Fermi function's argument (fd._FD_XMAX) set to 60. For the second set, our script finds the mean squared velocity at each energy in bins of 0.005 meV, on up to eight randomly shifted k-meshes.", "BoltzTraP2 interpolated the bands from 303 k-points that symmetry leaves distinct, and misses further points near the edges by about 1 meV. The crystal's lattice planes lie up to 11.6 Å apart, so each k-point near a band edge was put on a line of 12 across the zone, at right angles to those planes. As a check, the sums were repeated with lines of half as many, and with a Fourier series that is smoother from one line to the next, each time with other random shifts. That changes the given tables of Seebeck coefficients and conductivities by 4% or less, with a coefficient's size taken as at least 86 μV/K and at most 500.", "The highest power factor is sought among the dopings of 10¹⁷ to 10²¹ per cm³ that give the coefficient the carriers' own sign, and leave the Fermi level within 0.5 eV of the gap. At 600 and 900 K it is still rising at one of those limits."]}, "run_times": {"this_property": ["r²SCAN+SOC single point with band energies, 5 runs (24 atoms, 32 k-points): from 17 s (bands at 8 k-points) to 60 s (bands at 88 k-points) on 16 vCPUs (AMD EPYC), summing to 2.7 min.", "Gaussian-process model of a hybrid's correction to the bands, 3 runs: 1 to 2 s each on 4 vCPUs (AMD EPYC), summing to 5 s.", "HSE06+SOC single point with band energies, 2 runs (24 atoms, 18 k-points, light settings): 3.2 min (bands at 12 k-points) and 4.1 min (bands at 18 k-points) on 16 vCPUs (AMD EPYC).", "r²SCAN+SOC single point with band energies, 2 runs (24 atoms, 32 k-points): 2.7 min (bands at 95 k-points) and 3.8 min (bands at 96 k-points) on 16 vCPUs (Intel Xeon).", "BoltzTraP2, band interpolation and Boltzmann transport, 3 runs (24 atoms, 36 bands): from 62 s (199 irreducible k-points) to 68 s (303 irreducible k-points) on 4 vCPUs (AMD EPYC), summing to 3.2 min.", "BoltzTraP2, band interpolation and search for valleys (24 atoms, 36 bands, 118 irreducible k-points): 4 s on 4 vCPUs (AMD EPYC).", "Together these used 4.6 vCPU-hours."]}}